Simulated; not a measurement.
{"formula": "Ba2PtH6", "space_group": "Cmce", "property": "Bader charges", "method": {"name": "r²SCAN, with Bader's analysis of the density", "program": "our DFT code", "known_error": "In our tests on over 100 crystals, our DFT code's and VASP's mean charges of an element differed by 0.01 e in the median, and by about 0.3 e at most, in perchlorates, where our DFT code's match a calculation with all the electrons."}, "notes": ["Sites are numbered by element in the order of the structure's list, and are given only where an element's atoms differ by 0.05 e or more.", "A Bader charge is not an oxidation state: in a salt it's usually smaller, and in an alloy it also counts how the atoms share the space.", "Our own script averages the atoms' charges, and gives any maximum of the density on a bond between two like atoms of a non-metal or metalloid to those atoms.", "The values leave out spin–orbit coupling.", "The remaining notes are on the crystal's structure and ground state.", "The gap in r²SCAN is typically 20 to 30% too narrow, by our tests."], "values": {"mean_charges_e": {"Ba": 1.48, "Pt": -0.29, "H": -0.44}, "charges_of_unlike_sites_e": {"H1": -0.33, "H2": -0.7, "H3": -0.3}, "mean_basin_volumes_Å3": {"Ba": 26.0, "Pt": 23.8, "H": 9.1}}, "structure": {"cell": {"a": 14.505, "b": 5.991, "c": 5.992}, "sites": [["Ba", "8d", 0.3584, 0, 0], ["Pt", "4a", 0, 0, 0], ["H", "8d", 0.114, 0, 0], ["H", "8e", 0.25, 0.2502, 0.25], ["H", "8f", 0, 0.1965, 0.1965]], "relaxed_in": "r²SCAN", "starting_structure": "a calculated one from the Materials Project"}, "ground_state": {"method": "r²SCAN", "program": "our DFT code", "energy_above_hull_meV_per_atom": 0, "magnetic_order": "none"}, "run_times": {"this_property": ["Our DFT code, r²SCAN single point with Bader charges (18 atoms, 160 k-points): 13 s on 4 vCPUs (AMD EPYC)."]}}